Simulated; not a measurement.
{"formula": "InF", "space_group": "P4/nmm", "property": "Seebeck coefficient against doping and temperature", "of": {"carriers": "electrons"}, "method": {"name": "Boltzmann equation at a constant relaxation time, on HSE06's bands with spin–orbit coupling, as our own script fitted them to its levels and r²SCAN's", "program": "The DFT code and BoltzTraP2 26.3.1", "known_error": "In our tests on five undoped semimetals at 300 K, it had the wrong sign in two, and missed the measured coefficients by 8 to 79 μV/K, while it gave another, Fe₂VAl, a false gap of about 1 eV. In later tests with the DFT code on ScAs and WSi₂, whose bands overlap by over 1 eV, it had the right signs, and missed their small coefficients by up to 7 μV/K. Our only test on a doped crystal whose bands overlap by over 0.1 eV in r²SCAN was Cu₃SbSe₄, which is really a semiconductor, and there it missed measured coefficients by up to 370 μV/K."}, "notes": ["Each mass is that of one parabolic band with as many electrons and the same conductivity or Seebeck coefficient. Those are of the electrons alone, and count the undoped crystal's own among them.", "The values without an axis are for grains of all orientations side by side.", "While one sign of carrier conducts, the coefficient depends on how the relaxation time changes with energy, and not on its length. The second set of values has scattering in proportion to the density of states, which in doped crystals missed measurements by more, nearly always falling short, and sometimes had the wrong sign. Among undoped semimetals it had the measured sign in CoSi, NbP, NbAs, TaAs and ScAs, but on r²SCAN's bands not in Fe₂VAl.", "Doping only moves the Fermi level in the static crystal's bands, which is crude at 10²¹ per cm³. Phonon drag and polarons are left out, and whether the crystal can be so doped or so heated isn't calculated."], "caution": "Some of these results are doubtful; see the notes after them.", "structure": {"origin_choice": 2, "cell": {"a": 3.889, "c": 4.873}, "sites": [["In", "2c", 0.25, 0.25, 0.2938], ["F", "2a", 0.75, 0.25, 0]], "relaxed_in": "r²SCAN+rVV10", "starting_structure": "a calculated one from the Alexandria database"}, "values": {"net_doping_per_cm3": [1e+18, 1e+19, 1e+20, 1e+21], "seebeck_coefficient_microvolt_per_K": {"300 K": [-8, -8, -8, -9], "600 K": [-16, -16, -16, -18], "900 K": [-23, -23, -24, -28]}, "seebeck_coefficient_with_scattering_by_density_of_states_microvolt_per_K": {"300 K": [-6, -6, -7, -7], "600 K": [-12, -13, -13, -15], "900 K": [-18, -18, -18, -20]}, "seebeck_coefficient_by_axis_microvolt_per_K": {"a": {"300 K": [-12, -12, -12, -11], "600 K": [-23, -23, -23, -22], "900 K": [-33, -33, -34, -33]}, "c": {"300 K": [5, 5, 4, 2], "600 K": [10, 10, 9, 3], "900 K": [14, 14, 13, 3]}}, "conductivity_over_relaxation_time_1e18_per_ohm_m_s": {"300 K": [98, 98, 100, 140], "600 K": [99, 99, 100, 140], "900 K": [100, 100, 100, 140]}, "conductivity_over_relaxation_time_by_axis_1e18_per_ohm_m_s": {"a": {"300 K": [110, 110, 120, 180], "600 K": [110, 110, 120, 180], "900 K": [120, 120, 120, 180]}, "c": {"300 K": [66, 66, 65, 58], "600 K": [67, 67, 66, 59], "900 K": [67, 67, 66, 60]}}, "undoped_seebeck_coefficient_microvolt_per_K": {"300 K": -8, "600 K": -16, "900 K": -23}, "undoped_seebeck_coefficient_with_scattering_by_density_of_states_microvolt_per_K": {"300 K": -6, "600 K": -12, "900 K": -18}, "undoped_seebeck_coefficient_by_axis_microvolt_per_K": {"a": {"300 K": -12, "600 K": -23, "900 K": -33}, "c": {"300 K": 5, "600 K": 10, "900 K": 14}}, "undoped_conductivity_over_relaxation_time_1e18_per_ohm_m_s": {"300 K": 98, "600 K": 99, "900 K": 100}, "undoped_conductivity_over_relaxation_time_by_axis_1e18_per_ohm_m_s": {"a": {"300 K": 110, "600 K": 110, "900 K": 120}, "c": {"300 K": 66, "600 K": 67, "900 K": 67}}, "undoped_carriers_of_each_sign_per_cm3": {"300 K": 5.1e+20, "600 K": 5.2e+20, "900 K": 5.4e+20}, "fermi_level_above_the_conduction_band_bottom_eV": {"300 K": [0.46, 0.47, 0.49, 0.74], "600 K": [0.46, 0.47, 0.49, 0.74], "900 K": [0.46, 0.46, 0.49, 0.74]}, "conductivity_mass_in_electron_masses": {"300 K": [0.22, 0.22, 0.23, 0.26], "600 K": [0.22, 0.22, 0.23, 0.26], "900 K": [0.23, 0.23, 0.23, 0.26]}, "seebeck_mass_in_electron_masses": {"300 K": [0.47, 0.47, 0.48, 0.49], "600 K": [0.48, 0.48, 0.48, 0.5], "900 K": [0.48, 0.48, 0.48, 0.51]}, "highest_power_factor_over_relaxation_time_1e10_W_per_m_K2_s": {"300 K": 1.2, "600 K": 4.6, "900 K": 11}, "doping_at_that_power_factor_per_cm3": {"300 K": 9e+20, "600 K": 1e+21, "900 K": 1e+21}, "seebeck_coefficient_at_that_power_factor_microvolt_per_K": {"300 K": -9, "600 K": -18, "900 K": -28}, "overlap_of_these_bands_eV": 0.98}, "ground_state": {"method": "r²SCAN+rVV10", "program": "dft", "energy_above_hull_meV_per_atom": 23, "magnetic_order": "none"}, "notes_on_the_results": {"notes": ["The bands are r²SCAN's, corrected by a fit to HSE06's own levels at 68 k-points. Near the edges the fit misses a point that is left out of it by about 1 meV, on average.", "The bands have an overlap of 0.98 eV, against an overlap of 1.02 eV in r²SCAN with spin–orbit coupling. A narrow gap or an overlap can change much with the method, and these results with it.", "Within 0.3 eV of their bottom, the conduction bands have minima at M (one valley, shared by 2 bands). Valleys with a barrier of under 15 meV between them count as one.", "BoltzTraP2 interpolated the bands from 715 k-points that symmetry leaves distinct, and misses further points in and around the overlap by about 2 meV.", "If the real crystal has a gap, even HSE06 may leave it too narrow or closed, since the structure was relaxed without one, which can move the bonds that set it.", "The undoped crystal's own electrons and holes change the coefficient by 10 μV/K or more up to 10²⁰ per cm³ at 300 K, up to 10²¹ at 600 K and up to 10²¹ at 900 K, and the second set's often at heavier doping and lower temperature too. Those values hang on the overlap, and on giving electrons and holes the same relaxation time.", "The undoped values hang on the overlap, and the coefficient above all on the assumption that electrons and holes have the same relaxation time.", "The highest power factor is sought among the dopings of 10¹⁷ to 10²¹ per cm³ that give the coefficient the carriers' own sign, and leave the Fermi level within 0.5 eV of the overlap. At 600 and 900 K it is still rising at one of those limits. At 300, 600 and 900 K its coefficient is under 100 μV/K in size, so the carriers' own conduction of heat would leave a poor thermoelectric."]}, "run_times": {"this_property": ["r²SCAN single point, 2 runs (4 atoms): 5 s (108 k-points) and 13 s (2,880 k-points) on 4 vCPUs (AMD EPYC).", "r²SCAN single point with band energies (4 atoms, 588 k-points, bands at 258 k-points): 12 s on 4 vCPUs (AMD EPYC).", "r²SCAN+SOC single point with band energies, 4 runs (4 atoms, 720 k-points): from 7 s (bands at 60 k-points) to 9 s (bands at 256 k-points) on 16 vCPUs, summing to 33 s.", "r²SCAN+SOC single point with band energies, 3 runs (4 atoms, 720 k-points): from 12 s (bands at 20 k-points) to 14 s (bands at 28 k-points) on 4 vCPUs (AMD EPYC), summing to 39 s.", "Gaussian-process model of a hybrid's correction to the bands, 3 runs: 1 to 2 s each on 4 vCPUs (AMD EPYC), summing to 5 s.", "HSE06+SOC single point with band energies, 2 runs (4 atoms, 108 k-points, light settings): 29 s (bands at 28 k-points) and 29 s (bands at 20 k-points) on 16 vCPUs (AMD EPYC).", "BoltzTraP2, band interpolation and Boltzmann transport (4 atoms, 3 bands, 715 irreducible k-points): 34 s on 4 vCPUs (AMD EPYC).", "BoltzTraP2, band interpolation and search for valleys (4 atoms, 3 bands, 715 irreducible k-points): 33 s on 4 vCPUs (AMD EPYC).", "Together these used 34 vCPU-minutes."]}}